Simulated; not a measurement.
{"formula": "Na2PbNiF8", "space_group": "Cmmm", "property": "band gap", "method": {"name": "HSE06, without phonons or spin–orbit coupling, but for the values that name the coupling", "program": "dft", "known_error": "In our tests on 44 magnetic insulators of 3d metals, HSE06 missed the measured gap, mostly an edge of absorption, by 0.7 eV on average, and was usually too wide."}, "notes": ["Whether the gap is direct is judged in the zone of the magnetic cell, which is twice as large as the crystal's primitive cell and folds its bands.", "Excitations within a partly filled d shell can absorb light far below this gap.", "That is with the moments along c, and is only an estimate, since a magnet's band edges may be other states in the two methods.", "The remaining notes are on the crystal's structure and ground state.", "r²SCAN+U can choose the wrong magnetic order, or give one to a crystal that really has none."], "caution": "The crystal's structure or ground state is in some doubt; see the notes after the results.", "structure": {"cell": {"a": 6.957, "b": 7.292, "c": 6.584}, "sites": [["Na", "4k", 0, 0, 0.2708], ["Pb", "2b", 0.5, 0, 0], ["Ni", "2c", 0.5, 0, 0.5], ["F", "4g", 0.2046, 0, 0], ["F", "4h", 0.2278, 0, 0.5], ["F", "8n", 0, 0.3177, 0.2468]], "relaxed_in": "r²SCAN+U (U = 2.4 eV on Ni)", "starting_structure": "a calculated one from the Alexandria database"}, "values": {"band_gap_eV": 2.73, "gap_type": "indirect, but nearly direct", "least_direct_gap_eV": 2.75, "band_gap_with_spin_orbit_eV": 2.75, "sizes_of_the_largest_moments_within_atomic_spheres_μB": {"Ni": 1.73}}, "ground_state": {"method": "r²SCAN+U", "program": "dft", "energy_above_hull_meV_per_atom": 68, "band_gap_eV": 1.73, "band_gap_with_spin_orbit_eV": 1.75, "magnetic_order": "antiferromagnetic", "kind_of_order_is_decided_in_this_method": false}, "notes_on_the_results": {"notes": ["The gap with spin–orbit coupling is HSE06's, plus the 0.02 eV that the coupling adds to the gap in r²SCAN+U on this structure.", "The remaining notes are on the crystal's structure and ground state.", "The crystal's relaxation began in space group P2/m with 12 atoms in the primitive cell, and ended within 0.03 Å of the higher symmetry of space group Cmmm.", "The magnetic order is undecided, since the lowest states are too close to rank with confidence."]}, "run_times": {"this_property": ["HSE06 single point with band energies (24 atoms, 24 k-points, bands at 3 k-points, spin-polarised): 55 s on 16 vCPUs (Intel Xeon)."]}}